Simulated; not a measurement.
{"title": "On bare rutile SnO₂(110), one Sn atom takes 2 CF₃COO", "sort": "removal by an acid", "process": "A model of a step in thermal atomic layer etching. Materials and reagents are varied systematically, so this pair needn't be a known or workable etch.", "surface": "bare rutile SnO₂(110). The reacting atom is one of the top Sn atoms, chosen for its low coordination. It starts with 5 O as neighbours.", "notation": "Each energy is that of its equation's right side less the left, so it's negative where energy is released. What isn't in square brackets is a gas.", "series": [{"series": "On oxides, a metal atom takes 2 CF₃COO", "what_changes": "the surface", "here": "bare rutile SnO₂(110)"}, {"series": "On the (110) face of a rutile dioxide, a metal atom takes 2 CF₃COO", "what_changes": "the compound", "here": "SnO₂"}, {"series": "On bare rutile SnO₂(110), one Sn atom takes 2 of an anionic ligand", "what_changes": "the ligand", "here": "CF₃COO"}, {"series": "On bare rutile SnO₂(110), one Sn atom takes one CF₃COO after another", "what_changes": "their number", "here": 2}], "method": {"slab": "The slab was cut from the bulk crystal, with 4 trilayers, of which the lowest 2 are held. Its back is bare and relaxed. For this record DFT relaxed all but the 72 held atoms of the slab's 144 (Sn₄₈O₉₆), in a periodic cell of 11.71 by 11.71 Å at 70° (1.29 nm²) that is 32.5 Å high.", "dft": "Plane-wave PAW DFT in our DFT code, with a cutoff of 570 eV (around which the plane waves fade out), the Γ point alone, Gaussian smearing of 0.02 eV and a dipole correction. Each gas is one molecule in a box, at the same cutoff. Structures were converged on r²SCAN+rVV10's own forces, to 0.03 eV/Å unless a doubt says otherwise, by our optimiser, in which a learned potential only chooses the next point. Each energy is then a single point with a search for lower electronic states, magnetic ones included. The values in HSE06-D3(BJ), rev-vdW-DF2, RPBE and ωB97M-V are such single points on r²SCAN+rVV10's structures, and not those methods' own minima or saddles. RPBE has no dispersion term, so can put a state that dispersion binds, as it does a large adsorbed molecule, far too high.", "search": "Each changed surface was searched with the potential PET-MAD-S 1.6, learned from r²SCAN without spin, with D3(BJ) added, in 432 to 528 relaxations from random starts, short hot dynamics, ligands placed anew, hops of anions and hops of protons. Only forms in which every ligand is whole and bonded to the reacting atom, and no other metal atom has moved by over 1.6 Å, were counted. Those counts include a deeper search, from new starts and with more moves of anions, for the surface with 1 CF₃COO on its Sn atom and 1 H on its O atoms and the surface with 2 CF₃COO on its Sn atom and 2 H on its O atoms. Molecules' shapes and spins were searched with the learned potential OrbMol-v2. DFT relaxed the lowest one or few of each, and its own lowest is given. A lower form may exist."}, "known_errors": ["This sort missed our check against whether acetylacetone etches oxide powders continuously, a little or not at all, which tests only an order. Over 9 cases, the energy of an atom's whole removal from one flat face in r²SCAN+rVV10 put 7 of 20 like pairs (35%) in the measured order, where the mark was 75% and chance gives 50%. So these energies alone don't tell which oxides an acid etches. No other acid was tested. Split afterwards, 4 of 6 pairs of one valence were right, but only 3 of the other 14. The likely reason is that these energies lack the entropy of the gas that is used up, and so favour a metal that takes more ligands.", "A search with twice the effort and another seed led DFT to a form of one of the changed surfaces over 0.1 eV lower in 11 of 46 repeated cases (by up to 1.33 eV). Those repeats were made without any deeper search. On halides, slabs with 1.5 to 2.1 times the atoms changed 12 cases' energies by 0.076 eV on average (2.1% of their mean size), and by at most 0.22. VASP, on the same structures and where it found the same total moments, changed 26 cases' energies by 0.035 eV on average (1.3% of their mean size), and by at most 0.18. A finer k-mesh changed 24 cases' energies by 0.007 eV on average (0.2% of their mean size), and by at most 0.08.", "With two or more ligands on the atom, one search alone can miss a far lower form. ", "Molecules and crystals passed our check of the changes between like cases, against measured or tabulated enthalpies, which include the vibrations that these energies lack. r²SCAN+rVV10's mean errors, with their shares of the enthalpies' mean size, were 0.17 eV (5%) for 19 sublimations of halides, 0.10 eV (9%) for 13 gaseous dimers and adducts, 0.31 eV (33%) for 9 gas reactions that each exchange two to four F for Cl (half of it from InF₃ alone) and 0.33 eV (35%) for 4 reactions that form gaseous acetylacetonates. In the first two groups its values mostly lie above the enthalpies. On r²SCAN+rVV10's structures the four shares were 4, 8, 50 and 52% in HSE06-D3(BJ); 11, 10, 39 and 46% in rev-vdW-DF2; 43, 42, 41 and 53% in RPBE; 4, 5, 35 and 24% in ωB97M-V.", "Energies are electronic ones, extrapolated to no smearing, with no zero-point, thermal or entropy terms and no spin–orbit coupling. They hold for this slab and coverage, and the slab's size wasn't varied for this case.", "These are differences between minima. No barrier was calculated, nor any decomposition of the ligands, and each gas is the one written molecule, though some would condense or form larger ones."], "doubts": ["Binding on this face changes with the number of layers. On the bare slab, split water is bound about 0.1 eV (6%) more weakly than with five or six."], "values": [{"quantity": "energy to take up the last ligand from its acid", "definition": "[the surface with 1 CF₃COO on its Sn atom and 1 H on its O atoms] + CF₃COOH → [the surface with 2 CF₃COO on its Sn atom and 2 H on its O atoms]", "eV": {"r²SCAN+rVV10": -0.9, "HSE06-D3(BJ)": -0.61, "rev-vdW-DF2": -0.68, "RPBE": 0.29, "ωB97M-V": -0.84}, "agreement": "The 4 methods with dispersion agree on the sign, and span 0.29 eV, or 32% of r²SCAN+rVV10's value. RPBE, without dispersion, has the opposite sign to r²SCAN+rVV10."}], "notes": ["In the search for the surface with 2 CF₃COO on its Sn atom and 2 H on its O atoms, the learned potential met a form 2.05 eV below its own lowest, in which a ligand was no longer bonded to the reacting atom, and which DFT didn't calculate (DFT met a form 0.75 eV lower in which a ligand was no longer bonded to the reacting atom). That form was passed over, so the state may be metastable.", "With 2 CF₃COO, 1 proton lies under the surface, and no way there was calculated. So that state's energy isn't that of binding on top."], "states": {"about": "All of these are r²SCAN+rVV10's, unless a key names another method. An atom's number is its place in the cell, and a bonded neighbour is any atom within about 1.3 times the sum of the covalent radii. A slab's gap and edges are those of the whole thin slab at its k-points, surface states and underside included, so they aren't the material's own. The dipole is the whole cell's, and is positive where its positive end is on top. Numbers differ from state to state. Positions are those of the reacting atom, its ligands and their bonded neighbours, or of the atoms around a vacancy, with the vacuum along +z.", "each": [{"state": "the starting surface", "formula": "Sn₄₈O₉₆", "bonded_neighbours_Å": {"Sn116": "O104 1.98, O127 2.05, O128 2.05, O134 2.05, O133 2.05"}, "bonds_that_tie_it_to_the_surface_Å": {"Sn116": [1.98, 2.05, 2.05, 2.05, 2.05]}, "bader_charges_e": {"Sn116": 2.53}, "gap_eV": {"r²SCAN+rVV10": 1.44, "HSE06-D3(BJ)": 2.43}, "band_edges_from_the_vacuum_eV": {"r²SCAN+rVV10": {"highest_filled": -7.84, "lowest_empty": -6.4}, "HSE06-D3(BJ)": {"highest_filled": -8.65, "lowest_empty": -6.22}}, "dipole_e_Å": -0.02, "positions_Å": "O104 12.41 4.58 15.33; Sn116 12.40 4.58 17.31; O127 10.38 4.69 17.60; O128 13.00 6.52 17.60; O133 11.81 2.64 17.60; O134 14.43 4.48 17.60"}, {"state": "the surface with 1 CF₃COO on its Sn atom and 1 H on its O atoms", "formula": "Sn₄₈C₂HO₉₈F₃", "other_starts_relaxed_by_dft_lie_higher_by_eV": [0.0, 0.08], "bonded_neighbours_Å": {"Sn116": "O133 2.04, O104 2.04, O134 2.06, O127 2.06, O128 2.08, O145 2.16", "H152": "O143 0.96"}, "bonds_that_tie_it_to_the_surface_Å": {"Sn116": [2.04, 2.04, 2.06, 2.06, 2.08]}, "ligands'_bonds_to_metal_atoms_Å": ["CF₃COO: O145–Sn116 2.16, O151–Sn115 2.16"], "rise_from_its_starting_place_Å": 0.09, "bader_charges_e": {"Sn116": 2.61, "O145": -1.24, "O151": -1.22, "sum over the ligands": -0.69}, "gap_eV": {"r²SCAN+rVV10": 1.5, "HSE06-D3(BJ)": 2.49}, "dipole_e_Å": 0.18}, {"state": "the surface with 2 CF₃COO on its Sn atom and 2 H on its O atoms", "formula": "Sn₄₈C₄H₂O₁₀₀F₆", "other_starts_relaxed_by_dft_lie_higher_by_eV": [0.09, 0.11, 1.64, 1.82], "bonded_neighbours_Å": {"Sn116": "O128 2.04, O133 2.05, O127 2.10, O134 2.11, O147 2.17, O160 2.21", "H145": "O140 0.97", "H146": "O104 0.98"}, "bonds_that_tie_it_to_the_surface_Å": {"Sn116": [2.04, 2.05, 2.1, 2.11]}, "ligands'_bonds_to_metal_atoms_Å": ["CF₃COO: O147–Sn116 2.17, O153–Sn115 2.12", "CF₃COO: O154–Sn117 2.14, O160–Sn116 2.21"], "rise_from_its_starting_place_Å": 0.81, "bader_charges_e": {"Sn116": 2.58, "O147": -1.23, "O153": -1.23, "O154": -1.24, "O160": -1.24, "sum over the ligands": -1.37}, "gap_eV": {"r²SCAN+rVV10": 1.43, "HSE06-D3(BJ)": 2.43}, "band_edges_from_the_vacuum_eV": {"r²SCAN+rVV10": {"highest_filled": -7.81, "lowest_empty": -6.38}, "HSE06-D3(BJ)": {"highest_filled": -8.67, "lowest_empty": -6.23}}, "dipole_e_Å": -0.06, "positions_Å": "O104 12.34 4.68 15.41; Sn115 9.83 2.75 17.42; Sn116 12.45 4.53 18.12; Sn117 15.04 6.34 17.42; O127 10.49 4.70 17.38; O128 12.99 6.45 17.67; O133 11.91 2.61 17.68; O134 14.41 4.36 17.35; O140 14.41 1.75 18.88; H145 14.19 2.16 19.73; H146 11.76 5.40 15.73; O147 11.27 4.48 19.94; C148 10.25 3.80 20.21; C149 9.65 4.09 21.61; F150 10.45 3.54 22.53; F151 8.44 3.56 21.73; F152 9.58 5.39 21.82; O153 9.69 2.91 19.53; O154 15.19 6.13 19.54; C155 14.74 5.15 20.17; C156 15.45 4.79 21.50; F157 14.74 5.30 22.51; F158 15.51 3.46 21.65; F159 16.68 5.29 21.55; O160 13.76 4.41 19.89"}, {"state": "CF₃COOH", "formula": "C₂HO₂F₃", "bonded_neighbours_Å": {"H1": "O2 0.97"}, "bader_charges_e": {"H1": 0.61, "O8": -1.18}}]}, "run_times": ["r²SCAN+rVV10 relaxation in our DFT code, with the learned potential PET-MAD choosing the steps, 10 runs (144 to 160 atoms): 77 to 929 s each on 16 vCPUs (AMD EPYC, Intel Xeon).", "r²SCAN+rVV10 single point in our DFT code, with a search for lower electronic states, 10 runs (144 to 160 atoms): 75 to 693 s each on 16 vCPUs (AMD EPYC, Intel Xeon).", "search for low forms with the learned potential PET-MAD and D3(BJ), 6 runs (147 to 160 atoms): 1,850 to 3,445 s each on 16 vCPUs (AMD EPYC, Intel Xeon).", "search for low forms with the learned potential PET-MAD and D3(BJ) (144 atoms): 1,638 s on 32 vCPUs (Intel Xeon).", "rev-vdW-DF2 single point in our DFT code, with a search for lower electronic states, 3 runs (144 to 160 atoms): 55 to 327 s each on 16 vCPUs (AMD EPYC, Intel Xeon).", "RPBE single point in our DFT code, with a search for lower electronic states, 3 runs (144 to 160 atoms): 53 to 123 s each on 16 vCPUs (AMD EPYC, Intel Xeon).", "HSE06-D3(BJ) single point in our DFT code, with a search for lower electronic states (144 atoms): 14 s on one H200.", "ωB97M-V single point in our DFT code, with a search for lower electronic states (144 atoms): 31 s on one H200.", "HSE06-D3(BJ) single point in our DFT code, with a search for lower electronic states (152 atoms): 1,384 s on 16 vCPUs (Intel Xeon).", "ωB97M-V single point in our DFT code, with a search for lower electronic states (152 atoms): 1,748 s on 16 vCPUs (AMD EPYC).", "HSE06-D3(BJ) single point in our DFT code, with a search for lower electronic states (160 atoms): 21 s on one H100.", "ωB97M-V single point in our DFT code, with a search for lower electronic states (160 atoms): 49 s on one H100.", "search for a molecule's low forms with the learned potential OrbMol-v2 (8 atoms): 22 s on 8 vCPUs (AMD EPYC).", "r²SCAN+rVV10 relaxation of a molecule in our DFT code, with the learned potential OrbMol-v2 choosing the steps (8 atoms): 20 s on 16 vCPUs (AMD EPYC).", "r²SCAN+rVV10 single point of a molecule in our DFT code, with a search for lower electronic states (8 atoms): 38 s on 8 vCPUs (AMD EPYC).", "rev-vdW-DF2 single point of a molecule in our DFT code, with a search for lower electronic states (8 atoms): 27 s on 8 vCPUs (AMD EPYC).", "RPBE single point of a molecule in our DFT code, with a search for lower electronic states (8 atoms): 14 s on 8 vCPUs (AMD EPYC).", "HSE06-D3(BJ) single point of a molecule in our DFT code, with a search for lower electronic states (8 atoms): 15 s on one H200.", "ωB97M-V single point of a molecule in our DFT code, with a search for lower electronic states (8 atoms): 19 s on one H200."]}